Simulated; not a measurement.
{"material": "amorphous Ti₀.₈Si₀.₂O₂ on monolayer MoS₂", "family": "amorphous insulators on monolayer channels", "design": {"channel": "MoS2", "host": "Ti", "guest": "Si", "share": 0.2, "nitrogen": 0}, "what": "one periodic stack of amorphous Ti₀.₈Si₀.₂O₂ and monolayer MoS₂, with two interfaces", "formula": "Mo12Ti32H8O84S24Si8", "method": "A stack is periodic, with one perfect trigonal prismatic sheet of 12 formula units between the two faces of a film of the insulator. The film was melted and quenched alone by the learned potential PET-MAD, with every mass set to 25 u, and four hydrogens on each face, which extra anions balance (two H₂O in an oxide). Restraints kept it within 21 Å, the anions apart, and each hydrogen on an anion near its face. That potential, with D3's dispersion, laid the sheet on the film and set the stack's height. Then r²SCAN+rVV10 relaxed its atoms for up to about eight steps at Γ, and r²SCAN at one other k-point lined up the sheet and the film's middle by the potentials at their atoms. The insulator's edges are medians over 6 cells of the glass alone, which PET-MAD quenched and r²SCAN relaxed. They are from PBE0 with 1/ε∞ of exact exchange, in one snapshot of PET-MAD's zero-point and 300 K vibrations. The sheet is cut from the 2H crystal, as r²SCAN+rVV10 relaxes that. Its edges are the free sheet's in HSE06, each moved as spin–orbit coupling moves r²SCAN's. The code is our DFT code, but for the crystal, the spin–orbit shifts and the glass's ε∞, which are VASP's.", "check_against_measurements": {"summary": "This method failed its check, against 20 barriers for holes by photoemission on MoS₂ and WS₂ of one or more layers. A change of insulator was 1.31 eV off (root mean square), where 0.5 was allowed and predicting no change gives 1.28. The values were 1.0 eV off, and the worst, one each of TiO₂ and ZnO, 2.5 eV. Three changes of channel on silica were 0.95 eV off, against 0.57. Six conduction edges by internal photoemission were from 0.4 eV too low to 1.4 eV too high. These figures are from before hydrogen was tethered to the anions in the melt. The channel's gap, which the barrier for electrons subtracts, is unchecked, as are the density, the permittivity and the bonds.", "properties": {}}, "caveats": ["The barriers rest on the dipoles of the film's faces, which the potential and the assumed amount of hydrogen set, and the standard errors leave that out. The potential feels no long-range field, and nothing keeps a film unpolarised. So a stack's barriers are for the film's middle, between faces whose own can differ by 2 eV. An insulator that is grown on a sheet may meet it quite differently, and its screening of the sheet's gap isn't included.", "A stack has a gap if r²SCAN gives it over 0.3 eV at its one k-point. The others are averaged in, and the mean is unsound if they are the majority.", "By our own rule, a cell is partly crystallised if its cations' strongest Bragg peak is over half a perfect crystal's. Glassy ones have 0.15 to 0.4 of it, and some lie between.", "The hybrid's gaps of these glasses can miss those of real films by about 2 eV either way. Silica's is 9.9 eV against a measured 8.9 (Afanas'ev and Stesmans, 2000).", "The quick quench leaves defects in some films, such as molecules of water, or silicon with under four anions."], "against_photoemission": "This very pair wasn't compared. In the check's TiO₂ on monolayer MoS₂, the barrier for holes is within 0.1 eV of one group's measured value. In the check's TiO₂ on multilayer MoS₂, the barrier for holes is 2.49 eV above one group's measured value. Those two groups' measurements conflict by about 2.5 eV, once the calculated change with thickness is allowed for. This design may miss by another amount.", "this_stack": {"electron_barrier_ev": 0.332, "hole_barrier_ev": 2.836, "r2scan_gap_at_one_k_point_ev": 1.329}, "mean_of_all_stacks": {"electron_barrier_ev": 0.691, "hole_barrier_ev": 2.478, "percent_with_a_gap": 100.0}, "partly_crystallised": false, "strongest_bragg_peak_of_the_cations": 0.239, "closest_pair_across_without_hydrogen": {"atoms": "S–O", "angstrom": 2.89}, "hydrogens_on_no_anion": 0, "oxygens_with_two_or_more_hydrogens": 2, "silicons_with_under_four_anions": 0, "quench_ps": 14.1, "structure_from_learned_potential": {"lattice_angstrom": [[11.0, 0.0, 0.0], [-5.5, 9.526, 0.0], [0.0, 0.0, 26.369]], "sites_fractional": [["Mo", 0.1476, 0.6769, 0.0616], ["S", 0.8153, 0.3441, 0.002], ["S", 0.8136, 0.3433, 0.1195], ["Mo", 0.313, 0.0095, 0.0606], ["S", 0.9816, 0.6791, 0.0032], ["S", 0.9794, 0.6766, 0.1204], ["Mo", 0.1472, 0.1765, 0.0611], ["S", 0.8148, 0.8441, 0.002], ["S", 0.8128, 0.843, 0.1201], ["Mo", 0.3146, 0.5103, 0.0615], ["S", 0.9807, 0.1765, 0.0023], ["S", 0.9805, 0.1761, 0.1201], ["Mo", 0.4808, 0.8432, 0.0611], ["S", 0.1489, 0.5103, 0.003], ["S", 0.1474, 0.51, 0.1206], ["Mo", 0.4798, 0.3441, 0.0598], ["S", 0.1462, 0.0097, 0.0022], ["S", 0.1477, 0.0109, 0.1202], ["Mo", 0.6471, 0.6776, 0.0605], ["S", 0.3123, 0.3438, 0.0018], ["S", 0.3147, 0.3434, 0.1198], ["Mo", 0.8138, 0.0093, 0.061], ["S", 0.4796, 0.6767, 0.0021], ["S", 0.4816, 0.6776, 0.1201], ["Mo", 0.6476, 0.1763, 0.0605], ["S", 0.3136, 0.8423, 0.0022], ["S", 0.3148, 0.8447, 0.1202], ["Mo", 0.8137, 0.5106, 0.0609], ["S", 0.4803, 0.1759, 0.0014], ["S", 0.4801, 0.1783, 0.1185], ["Mo", 0.9801, 0.8441, 0.0616], ["S", 0.648, 0.5113, 0.0014], ["S", 0.6455, 0.5107, 0.1186], ["Mo", 0.9813, 0.3432, 0.0612], ["S", 0.6474, 0.0091, 0.002], ["S", 0.6477, 0.0105, 0.1198], ["Ti", 0.7589, 0.944, 0.6269], ["O", 0.2593, 0.6184, 0.7371], ["Si", 0.6628, 0.9967, 0.3466], ["O", 0.0159, 0.8481, 0.7063], ["O", 0.0369, 0.5675, 0.909], ["O", 0.3133, 0.3685, 0.5625], ["O", 0.587, 0.8583, 0.5693], ["O", 0.4965, 0.3351, 0.6308], ["O", 0.2504, 0.3801, 0.7831], ["O", 0.594, 0.5545, 0.5751], ["Ti", 0.4933, 0.9552, 0.447], ["Ti", 0.3073, 0.264, 0.7547], ["Ti", 0.6095, 0.2203, 0.3348], ["O", 0.8472, 0.5592, 0.5421], ["Ti", 0.4423, 0.7871, 0.7248], ["O", 0.8297, 0.6525, 0.8884], ["Ti", 0.0724, 0.4013, 0.4969], ["Ti", 0.1981, 0.2634, 0.434], ["Ti", 0.6534, 0.7381, 0.5437], ["Ti", 0.4636, 0.8791, 0.6128], ["O", 0.6248, 0.8395, 0.3309], ["Ti", 0.8843, 0.6672, 0.6937], ["Ti", 0.9051, 0.7052, 0.4946], ["O", 0.3496, 0.7898, 0.4837], ["O", 0.7409, 0.4708, 0.2137], ["O", 0.6304, 0.6287, 0.265], ["O", 0.5834, 0.8867, 0.6679], ["O", 0.4587, 0.1185, 0.711], ["Ti", 0.4589, 0.4286, 0.5204], ["O", 0.1997, 0.7429, 0.305], ["Ti", 0.607, 0.5788, 0.7562], ["Ti", 0.804, 0.5351, 0.8199], ["Si", 0.123, 0.8392, 0.5918], ["Si", 0.903, 0.2544, 0.5934], ["O", 0.4303, 0.1697, 0.311], ["O", 0.786, 0.3104, 0.3797], ["O", 0.4985, 0.5913, 0.3967], ["O", 0.0216, 0.2331, 0.4551], ["O", 0.1431, 0.4883, 0.2835], ["O", 0.9303, 0.7167, 0.2684], ["Ti", 0.7865, 0.4944, 0.3823], ["O", 0.8121, 0.08, 0.3778], ["O", 0.3002, 0.1032, 0.7829], ["Ti", 0.0977, 0.8262, 0.2961], ["Ti", 0.7519, 0.5654, 0.2711], ["O", 0.5333, 0.1339, 0.8135], ["Ti", 0.5461, 0.2086, 0.6535], ["O", 0.5938, 0.127, 0.4758], ["Ti", 0.2517, 0.1253, 0.3063], ["Ti", 0.4165, 0.6508, 0.4371], ["O", 0.0527, 0.7093, 0.6327], ["O", 0.7881, 0.3839, 0.8595], ["O", 0.973, 0.5855, 0.3638], ["O", 0.752, 0.3925, 0.7677], ["O", 0.9042, 0.365, 0.4678], ["O", 0.2656, 0.8348, 0.5708], ["O", 0.5643, 0.8389, 0.4409], ["O", 0.9143, 0.2696, 0.6544], ["O", 0.7034, 0.3931, 0.3083], ["Si", 0.1148, 0.6358, 0.855], ["Si", 0.1798, 0.4776, 0.7756], ["O", 0.6706, 0.1051, 0.3019], ["O", 0.3912, 0.5172, 0.3116], ["Ti", 0.4896, 0.2159, 0.4552], ["O", 0.0302, 0.3885, 0.7494], ["Ti", 0.7184, 0.2495, 0.8085], ["O", 0.5662, 0.2999, 0.398], ["Ti", 0.2208, 0.3764, 0.315], ["O", 0.0615, 0.3412, 0.5653], ["O", 0.4782, 0.3999, 0.7352], ["Si", 0.2557, 0.7115, 0.5315], ["Ti", 0.1364, 0.5873, 0.3475], ["Ti", 0.9092, 0.259, 0.4022], ["O", 0.9068, 0.0053, 0.6699], ["O", 0.1599, 0.9846, 0.6197], ["O", 0.1948, 0.1843, 0.7012], ["O", 0.5803, 0.3433, 0.5121], ["O", 0.7956, 0.5307, 0.4497], ["O", 0.6272, 0.5369, 0.8195], ["O", 0.1231, 0.075, 0.4493], ["O", 0.8086, 0.652, 0.7563], ["O", 0.2328, 0.2515, 0.3666], ["O", 0.137, 0.9582, 0.3513], ["O", 0.404, 0.9016, 0.7654], ["Ti", 0.2717, 0.4804, 0.603], ["Ti", 0.1419, 0.6313, 0.6779], ["O", 0.2129, 0.2475, 0.271], ["O", 0.4199, 0.5275, 0.6461], ["O", 0.7244, 0.6067, 0.3498], ["O", 0.2777, 0.6511, 0.3918], ["O", 0.7775, 0.1769, 0.7578], ["O", 0.039, 0.7816, 0.443], ["O", 0.3291, 0.6467, 0.57], ["Si", 0.4183, 0.0594, 0.7685], ["O", 0.0712, 0.3758, 0.3649], ["O", 0.2437, 0.7903, 0.8689], ["O", 0.7846, 0.7734, 0.4969], ["O", 0.108, 0.5837, 0.5147], ["O", 0.2439, 0.4551, 0.4642], ["O", 0.9975, 0.6381, 0.8181], ["Ti", 0.7759, 0.3967, 0.5121], ["O", 0.1909, 0.984, 0.2587], ["O", 0.7756, 0.806, 0.5993], ["O", 0.8064, 0.3068, 0.5654], ["Ti", 0.8643, 0.3244, 0.7131], ["O", 0.5373, 0.7053, 0.7511], ["O", 0.3659, 0.2957, 0.4671], ["O", 0.5407, 0.0117, 0.3788], ["O", 0.6058, 0.1816, 0.2155], ["Si", 0.5529, 0.5011, 0.6345], ["O", 0.6858, 0.592, 0.6726], ["O", 0.348, 0.0233, 0.4395], ["O", 0.0353, 0.8227, 0.5419], ["O", 0.7168, 0.317, 0.6715], ["O", 0.1474, 0.4981, 0.6456], ["O", 0.959, 0.5529, 0.706], ["O", 0.516, 0.0579, 0.6105], ["O", 0.1741, 0.5399, 0.8304], ["O", 0.4986, 0.6032, 0.4991], ["O", 0.3255, 0.787, 0.6661], ["Ti", 0.5806, 0.6527, 0.33], ["Ti", 0.0732, 0.014, 0.6744], ["Ti", 0.1593, 0.9513, 0.4219], ["O", 0.8382, 0.0889, 0.5823], ["H", 0.1981, 0.5545, 0.2575], ["H", 0.6441, 0.1431, 0.2402], ["H", 0.6951, 0.3679, 0.2133], ["H", 0.5095, 0.1436, 0.226], ["H", 0.9495, 0.4802, 0.903], ["H", 0.3149, 0.8356, 0.8432], ["H", 0.7454, 0.6213, 0.9083], ["H", 0.9007, 0.6539, 0.9109]]}, "structure_after_r2scan": {"lattice_angstrom": [[11.0, 0.0, 0.0], [-5.5, 9.526, 0.0], [0.0, 0.0, 26.369]], "sites_fractional": [["Mo", 0.1419, 0.689, 0.0625], ["S", 0.8095, 0.3566, 0.0024], ["S", 0.8081, 0.3556, 0.1205], ["Mo", 0.3077, 0.0221, 0.0616], ["S", 0.976, 0.6909, 0.0037], ["S", 0.9739, 0.6885, 0.1216], ["Mo", 0.1418, 0.1892, 0.062], ["S", 0.8093, 0.8567, 0.0026], ["S", 0.8075, 0.856, 0.1213], ["Mo", 0.3091, 0.5225, 0.0626], ["S", 0.9754, 0.1896, 0.0027], ["S", 0.9749, 0.1889, 0.1212], ["Mo", 0.4747, 0.8559, 0.0618], ["S", 0.1439, 0.5228, 0.0039], ["S", 0.1419, 0.5221, 0.1219], ["Mo", 0.4744, 0.356, 0.0609], ["S", 0.1409, 0.0222, 0.0027], ["S", 0.1422, 0.023, 0.1214], ["Mo", 0.6417, 0.6901, 0.0614], ["S", 0.3072, 0.3561, 0.0025], ["S", 0.3092, 0.3552, 0.1213], ["Mo", 0.8083, 0.0227, 0.0617], ["S", 0.4741, 0.689, 0.0026], ["S", 0.4762, 0.6902, 0.1213], ["Mo", 0.6417, 0.1893, 0.0613], ["S", 0.3073, 0.8547, 0.0027], ["S", 0.3088, 0.8566, 0.1214], ["Mo", 0.8081, 0.5227, 0.0618], ["S", 0.4743, 0.1884, 0.002], ["S", 0.4744, 0.19, 0.12], ["Mo", 0.9749, 0.8564, 0.0625], ["S", 0.6421, 0.5235, 0.002], ["S", 0.6402, 0.523, 0.1199], ["Mo", 0.9756, 0.356, 0.0621], ["S", 0.6415, 0.0222, 0.0024], ["S", 0.6417, 0.0231, 0.1207], ["Ti", 0.7623, 0.9413, 0.6275], ["O", 0.2602, 0.6153, 0.7374], ["Si", 0.6682, 0.9949, 0.3475], ["O", 0.0192, 0.842, 0.7072], ["O", 0.0374, 0.5728, 0.9086], ["O", 0.3141, 0.3668, 0.5617], ["O", 0.5878, 0.8537, 0.5693], ["O", 0.4958, 0.3308, 0.6293], ["O", 0.2533, 0.3798, 0.7825], ["O", 0.597, 0.5514, 0.5741], ["Ti", 0.4965, 0.9534, 0.4469], ["Ti", 0.3068, 0.2604, 0.7537], ["Ti", 0.6153, 0.2179, 0.3333], ["O", 0.849, 0.5558, 0.5426], ["Ti", 0.4443, 0.7841, 0.724], ["O", 0.8221, 0.6415, 0.8892], ["Ti", 0.0741, 0.3986, 0.497], ["Ti", 0.1995, 0.262, 0.4329], ["Ti", 0.6562, 0.7351, 0.5437], ["Ti", 0.4663, 0.8763, 0.6124], ["O", 0.6282, 0.837, 0.3324], ["Ti", 0.8832, 0.6616, 0.6947], ["Ti", 0.9086, 0.702, 0.4944], ["O", 0.3518, 0.7873, 0.4838], ["O", 0.737, 0.4689, 0.2147], ["O", 0.6336, 0.63, 0.2663], ["O", 0.5865, 0.8849, 0.668], ["O", 0.4586, 0.1123, 0.7097], ["Ti", 0.4593, 0.426, 0.5193], ["O", 0.2039, 0.7382, 0.305], ["Ti", 0.6044, 0.572, 0.7557], ["Ti", 0.8018, 0.5301, 0.8204], ["Si", 0.126, 0.8354, 0.5921], ["Si", 0.9033, 0.25, 0.5931], ["O", 0.4346, 0.1682, 0.3124], ["O", 0.7902, 0.3072, 0.3785], ["O", 0.5006, 0.5877, 0.3979], ["O", 0.0239, 0.2299, 0.4562], ["O", 0.1409, 0.4811, 0.2842], ["O", 0.9345, 0.7159, 0.2701], ["Ti", 0.7894, 0.4903, 0.3819], ["O", 0.817, 0.0768, 0.3792], ["O", 0.2942, 0.0947, 0.7802], ["Ti", 0.1058, 0.8254, 0.2946], ["Ti", 0.7543, 0.5654, 0.2715], ["O", 0.529, 0.131, 0.8122], ["Ti", 0.5458, 0.2049, 0.6523], ["O", 0.5976, 0.1265, 0.4749], ["Ti", 0.2567, 0.1233, 0.3046], ["Ti", 0.418, 0.6487, 0.4374], ["O", 0.0583, 0.705, 0.6323], ["O", 0.7873, 0.3792, 0.8585], ["O", 0.9768, 0.5803, 0.3649], ["O", 0.7504, 0.3887, 0.767], ["O", 0.907, 0.3626, 0.467], ["O", 0.2694, 0.8337, 0.5706], ["O", 0.5677, 0.8379, 0.4413], ["O", 0.9112, 0.2633, 0.6542], ["O", 0.7097, 0.3941, 0.3088], ["Si", 0.1132, 0.6346, 0.854], ["Si", 0.1796, 0.4747, 0.7756], ["O", 0.6779, 0.1024, 0.3023], ["O", 0.3932, 0.5146, 0.3127], ["Ti", 0.4925, 0.2142, 0.4542], ["O", 0.0308, 0.3856, 0.7486], ["Ti", 0.715, 0.245, 0.8079], ["O", 0.5732, 0.3001, 0.3978], ["Ti", 0.2235, 0.3728, 0.3146], ["O", 0.0624, 0.338, 0.5656], ["O", 0.4783, 0.3916, 0.7335], ["Si", 0.2568, 0.7085, 0.5314], ["Ti", 0.1399, 0.5837, 0.3477], ["Ti", 0.9126, 0.2567, 0.4031], ["O", 0.9109, 0.0, 0.6703], ["O", 0.1627, 0.9803, 0.6207], ["O", 0.1983, 0.1862, 0.699], ["O", 0.5816, 0.3418, 0.5112], ["O", 0.7999, 0.5275, 0.4502], ["O", 0.623, 0.5282, 0.8187], ["O", 0.1263, 0.0729, 0.4472], ["O", 0.8053, 0.648, 0.7564], ["O", 0.2349, 0.2473, 0.3657], ["O", 0.1413, 0.9556, 0.3496], ["O", 0.4031, 0.897, 0.7647], ["Ti", 0.2733, 0.4766, 0.6032], ["Ti", 0.1426, 0.6252, 0.6783], ["O", 0.219, 0.2462, 0.2702], ["O", 0.4239, 0.5272, 0.6456], ["O", 0.7259, 0.6033, 0.3507], ["O", 0.2823, 0.65, 0.3921], ["O", 0.7766, 0.173, 0.7575], ["O", 0.0427, 0.7798, 0.4426], ["O", 0.329, 0.6428, 0.5699], ["Si", 0.4152, 0.0539, 0.7671], ["O", 0.0772, 0.3731, 0.3668], ["O", 0.2428, 0.7904, 0.8654], ["O", 0.7872, 0.7686, 0.4968], ["O", 0.1082, 0.5817, 0.5145], ["O", 0.2456, 0.4531, 0.4643], ["O", 0.9948, 0.6342, 0.8167], ["Ti", 0.7776, 0.3952, 0.5115], ["O", 0.1999, 0.9826, 0.2572], ["O", 0.7763, 0.8017, 0.5999], ["O", 0.8075, 0.3021, 0.5644], ["Ti", 0.8629, 0.3206, 0.7132], ["O", 0.5379, 0.7002, 0.7502], ["O", 0.3684, 0.2945, 0.4656], ["O", 0.5455, 0.0112, 0.3788], ["O", 0.6108, 0.1849, 0.2181], ["Si", 0.5546, 0.4975, 0.6334], ["O", 0.6862, 0.5861, 0.672], ["O", 0.3509, 0.0223, 0.4389], ["O", 0.0371, 0.8189, 0.5425], ["O", 0.7155, 0.3136, 0.6711], ["O", 0.1479, 0.4914, 0.6465], ["O", 0.9573, 0.5469, 0.7053], ["O", 0.5202, 0.0556, 0.6094], ["O", 0.1702, 0.5353, 0.8303], ["O", 0.5004, 0.6013, 0.4994], ["O", 0.3284, 0.7806, 0.6658], ["Ti", 0.5831, 0.6498, 0.3311], ["Ti", 0.0773, 0.0093, 0.6758], ["Ti", 0.1624, 0.9487, 0.4204], ["O", 0.8397, 0.0841, 0.582], ["H", 0.1892, 0.5441, 0.2564], ["H", 0.6432, 0.1349, 0.2398], ["H", 0.6958, 0.3662, 0.2144], ["H", 0.5098, 0.1307, 0.2184], ["H", 0.9543, 0.4808, 0.9056], ["H", 0.3179, 0.8268, 0.841], ["H", 0.7389, 0.6104, 0.9099], ["H", 0.8961, 0.6485, 0.9116]]}, "definitions": "The barrier for holes is the channel's valence edge less the insulator's, and that for electrons is the insulator's conduction edge less the channel's. By our own rule, the glass's valence edge passes over one filled level for every 20 anions, which in oxides usually puts it 0.2 to 0.7 eV under the highest, and with nitrogen can put it further. Its conduction edge passes over up to as many empty levels that are spread over fewer than ten atoms.", "run_times": ["r²SCAN and HSE06 on the channel in our DFT code, 2 runs (3 to 12 atoms): 8 to 30 s each on 16 vCPUs (AMD EPYC, Intel Xeon).", "melt, quench and vibrations of the glass with PET-MAD, 6 runs (105 atoms): 2,420 to 3,205 s each on 4 vCPUs (AMD EPYC).", "r²SCAN relaxation of the glass in our DFT code, 6 runs (105 atoms): 201 to 1,240 s each on 16 vCPUs (AMD EPYC, Intel Xeon).", "levels of the glass in our DFT code, once with HSE06 and twice with dielectric-dependent PBE0, 6 runs (105 atoms): 332 to 901 s each on 16 vCPUs (AMD EPYC, Intel Xeon).", "melt and quench of the film with PET-MAD, 16 runs (132 atoms): 990 to 1,675 s each on 4 vCPUs (AMD EPYC, Intel Xeon).", "relaxation of the sheet on the film with PET-MAD and D3, 16 runs (168 atoms): 290 to 605 s each on 4 vCPUs (AMD EPYC, Intel Xeon).", "r²SCAN+rVV10 relaxation of the stack in our DFT code, 16 runs (168 atoms): 79 to 251 s each on 16 vCPUs (AMD EPYC, Intel Xeon)."]}